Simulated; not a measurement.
{"formula": "HfPt3Al", "space_group": "C2/m", "property": "electric field gradients and quadrupole couplings", "method": {"name": "r²SCAN", "program": "dft", "known_error": "These runs use's own PAW data, which differ from the ground state's."}, "notes": ["The gradients are for atoms at rest. Vzz is the tensor's principal value of largest size. A coupling is the size of eQVzz/h, for the isotope's tabulated quadrupole moment Q (Stone, IAEA, INDC(NDS)-0833, 2021). A site's number counts its element's sites in the structure's order.", "Spin–orbit coupling is left out, which can move the gradients at and beside Hf and Pt. In our tests it moved some heavy elements' by next to nothing, and Bi's in Bi₂Se₃ by over half."], "caution": "Some of these results are doubtful; see the notes after them.", "structure": {"cell": {"a": 13.165, "b": 4.718, "c": 5.551, "beta": 108.36}, "sites": [["Hf", "4i", 0.1847, 0, 0.1381], ["Pt", "4i", 0.0073, 0, 0.264], ["Pt", "4i", 0.2105, 0, 0.6587], ["Pt", "4i", 0.3889, 0, 0.1223], ["Al", "4i", 0.4055, 0, 0.6004]], "relaxed_in": "r²SCAN", "starting_structure": "a calculated one from the Alexandria database"}, "values": {"sites": {"Hf": {"Vzz_1e21_V_per_m2": 6.44, "asymmetry": 0.95, "isotope": "177Hf", "quadrupole_coupling_size_MHz": 525, "highest_NQR_line_MHz": 102}, "Pt1": {"Vzz_1e21_V_per_m2": 10.4, "asymmetry": 0.27, "Vzz_axis": "at 82° to its shortest bond (to Al)"}, "Pt2": {"Vzz_1e21_V_per_m2": -20.7, "asymmetry": 0.03, "Vzz_axis": "at 41° to its shortest bond (to Al)"}, "Pt3": {"Vzz_1e21_V_per_m2": 26.7, "asymmetry": 0.69, "Vzz_axis": "at 42° to its shortest bond (to Al)"}, "Al": {"Vzz_1e21_V_per_m2": 0.76, "asymmetry": 0.49, "isotope": "27Al", "quadrupole_coupling_size_MHz": 2.71, "highest_NQR_line_MHz": 0.78}}}, "ground_state": {"method": "r²SCAN", "program": "dft", "energy_above_hull_meV_per_atom": 108, "magnetic_order": "none"}, "notes_on_the_results": {"notes": ["By Löwdin's projections in the DFT code, Pt1's d orbitals hold 8.99 electrons, and dxy + dx²−y² − (dxz + dyz)/2 − dz² is +0.04, with z along the axis of Vzz; Pt2's d orbitals hold 8.99 electrons, and dxy + dx²−y² − (dxz + dyz)/2 − dz² is +0.01, with z along the axis of Vzz; Pt3's d orbitals hold 9.01 electrons, and dxy + dx²−y² − (dxz + dyz)/2 − dz² is 0.00, with z along the axis of Vzz. These counts move charge from anions to cations, so they compare only between sites with like neighbours, and to about 0.03 electron. A positive imbalance makes Vzz more positive, but uneven p orbitals, which aren't counted, often outweigh it.", "The gradient at Pt1, Pt2 and Pt3 is what is left of large parts that cancel.", "At Hf and Al, a coarser mesh of k-points may change the gradient by up to a quarter, or by 0.04 × 10²¹ V/m² where it is small.", "We haven't compared a gradient at Pt1, Pt2 and Pt3 with measurement, so the known error doesn't cover it.", "Where the asymmetry is near 1, Vzz's sign and axis say little."]}, "run_times": {"this_property": ["r²SCAN single point with electric field gradients (10 atoms, 2,700 k-points): 2.2 min on 16 vCPUs (Intel Xeon).", "r²SCAN single point with electric field gradients on a coarser k-mesh as a check (10 atoms, 1,296 k-points): 72 s on 16 vCPUs (Intel Xeon).", "r²SCAN single point (10 atoms, 576 k-points): 31 s on 16 vCPUs (Intel Xeon).", "Together these used 63 vCPU-minutes."]}}